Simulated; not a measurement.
{"formula": "Sn3GeTe4", "space_group": "R3m", "property": "surface energy and band edges", "of": {"face": "(0 1 -1 2)", "terminations": ["2 Sn, with 2 Te at 0.19 Å beneath it as cut", "2 Te, with Sn at 0.12 Å beneath it as cut"]}, "method": {"name": "r²SCAN+rVV10 on a slab", "program": "dft"}, "notes": ["The cut breaks 10.8 Sn–Te (3.05 to 3.24 Å) bonds per nm², for the two new faces together.", "The slab's two sides differ, so its energy and stress are their means, and any pair of numbers is in the order of the terminations.", "The slab is bare and stoichiometric. A learned potential (PET-OMat) chose its cut.", "The values leave out spin–orbit coupling.", "The remaining notes are on the crystal's structure and ground state.", "The ground state's two gaps alone don't show whether spin–orbit coupling has inverted the bands.", "With spin–orbit coupling a gap in r²SCAN+rVV10 is usually too narrow, unless the bands are inverted, so it needn't be nearer the real one than the gap without."], "caution": "Some of these results are doubtful; see the notes after them.", "values": {"mean_surface_energy_J_per_m2": null, "ionisation_energy_eV": null, "electron_affinity_eV": null}, "structure": {"cell": {"a": 8.819, "c": 11.111}, "sites": [["Sn", "9b", 0.1669, 0.8331, 0], ["Ge", "3a", 0, 0, 0.6442], ["Te", "3a", 0, 0, 0.1822], ["Te", "9b", 0.1613, 0.8387, 0.518]], "relaxed_in": "r²SCAN+rVV10", "starting_structure": "an ordered model of a disordered alloy, made by putting other elements into a structure from the Materials Project or the Crystallography Open Database and relaxing it with the learned potential PET-OMat", "slab": {"atoms": 40, "thickness_A": 22.5, "surface_cell": {"a": 6.3, "b": 8.82, "gamma": 90.0}}}, "ground_state": {"method": "r²SCAN+rVV10", "program": "dft", "energy_above_hull_meV_per_atom": 19, "magnetic_order": "none"}, "notes_on_the_results": {"notes": ["As cut, the slab seems to have an electric field inside, from a polar cut or from charge that passes between its sides, and it wasn't relaxed. Another termination of this face needn't have one. Such a field tilts a slab's levels, and makes its energy depend on its thickness. So its figures are unreliable, and none is given as a value.", "The remaining notes are on the crystal's structure and ground state.", "In r²SCAN+rVV10, a gap as narrow as this crystal's is often half the real one, or less."], "on_the_method": {"known_error": "None applies, since it gives no value."}}, "run_times": {"this_property": ["The learned potential PET-OMat, first guess at the structure, which DFT may not use (8 atoms): 11 s on 4 vCPUs (Intel Xeon).", "The learned potential PET-OMat, screening and relaxations of candidate slabs, 5 runs (at most 128 atoms): from 35 s (1 face) to 2.5 min (12 faces) on 16 vCPUs, summing to 5.9 min.", "r²SCAN+rVV10 single point, 20 runs: from 24 s (8 atoms, 891 k-points) to 3.1 min (48 atoms, 36 k-points, cell with vacuum) on 16 vCPUs (AMD EPYC), summing to 23 min.", "r²SCAN+rVV10 single point, 7 runs: from 19 s (8 atoms, 130 k-points) to 41 s (24 atoms, 6 k-points, cell with vacuum) on 4 vCPUs, summing to 3.6 min.", "r²SCAN+rVV10 relaxation in a fixed cell, 4 runs (12 k-points, cell with vacuum): from 47 s (24 atoms, 5 steps) to 97 s (40 atoms, 8 steps) on 16 vCPUs (AMD EPYC), summing to 4.5 min.", "r²SCAN+rVV10 single point with band energies, 2 runs (40 atoms, 20 k-points, bands at 20 k-points, cell with vacuum): 1.9 to 2.0 min each on 16 vCPUs (AMD EPYC).", "r²SCAN+rVV10 single point with band energies, 2 runs (8 atoms, bands at 1 k-point): 7 s (54 k-points) and 7 s (108 k-points) on 4 vCPUs (AMD EPYC).", "HSE06 single point with band energies, 3 runs (8 atoms, 54 k-points): from 27 s (bands at 3 k-points) to 33 s (bands at 2 k-points) on 16 vCPUs (AMD EPYC), summing to 87 s.", "HSE06 single point, 2 runs (24 atoms, 6 k-points, cell with vacuum): 8.9 to 9.1 min each on 16 vCPUs (AMD EPYC).", "Together these used 15 vCPU-hours.", "These runs were for 10 cuts of its faces together."]}}